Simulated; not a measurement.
{"formula": "Li4FeO(PO4)2", "space_group": "C2/m", "property": "Bader charges", "method": {"name": "r²SCAN+U (U = 2.5 eV on Fe), with Bader's analysis of the density", "program": "our DFT code", "known_error": "In our tests on over 100 crystals, our DFT code's and VASP's mean charges of an element differed by 0.01 e in the median, and by about 0.3 e at most, in perchlorates, where our DFT code's match a calculation with all the electrons."}, "notes": ["Sites are numbered by element in the order of the structure's list, and are given only where an element's atoms differ by 0.05 e or more.", "A Bader charge is not an oxidation state: in a salt it's usually smaller, and in an alloy it also counts how the atoms share the space.", "Our own script averages the atoms' charges, and gives any maximum of the density on a bond between two like atoms of a non-metal or metalloid to those atoms.", "Electrons between the atoms, as in an electride, count as an atom's unless the density has a maximum there.", "The remaining notes are on the crystal's structure and ground state.", "r²SCAN+U can choose the wrong magnetic order, or give one to a crystal that really has none."], "caution": "The crystal's structure or ground state is in some doubt; see the notes after the results.", "values": {"mean_charges_e": {"Li": 0.91, "Fe": 2.04, "P": 3.87, "O": -1.49}, "charges_of_unlike_sites_e": {"O1": -1.61, "O2": -1.57, "O3": -1.03, "O4": -1.62, "O5": -1.59, "O6": -1.52, "O7": -1.48}, "mean_basin_volumes_Å3": {"Li": 3.2, "Fe": 6.7, "P": 2.9, "O": 15.4}}, "structure": {"cell": {"a": 14.255, "b": 6.642, "c": 6.962, "beta": 91.53}, "sites": [["Li", "4e", 0.25, 0.25, 0], ["Li", "4h", 0, 0.2406, 0.5], ["Li", "4i", 0.1018, 0, 0.7294], ["Li", "4i", 0.3712, 0, 0.7994], ["Fe", "4f", 0.25, 0.25, 0.5], ["P", "4i", 0.1235, 0, 0.2036], ["P", "4i", 0.399, 0, 0.2546], ["O", "4i", 0.0342, 0, 0.3174], ["O", "4i", 0.1207, 0, 0.9875], ["O", "4i", 0.2361, 0, 0.5976], ["O", "4i", 0.343, 0, 0.0648], ["O", "4i", 0.4952, 0, 0.7468], ["O", "8j", 0.1272, 0.3085, 0.6254], ["O", "8j", 0.1823, 0.1931, 0.259]], "relaxed_in": "r²SCAN+U (U = 2.5 eV on Fe)", "starting_structure": "a calculated one from the Materials Project"}, "ground_state": {"method": "r²SCAN+U", "program": "our DFT code", "energy_above_hull_meV_per_atom": 69, "magnetic_order": "ferromagnetic", "kind_of_order_is_decided_in_this_method": false}, "notes_on_the_results": {"notes": ["The remaining notes are on the crystal's structure and ground state.", "The magnetic order is undecided, since the lowest states are too close to rank with confidence.", "The crystal comes out as a metal with its U, which suits insulators: a U favours moments, and an order of charges or orbitals that would open a gap can be missed."]}, "run_times": {"this_property": ["Our DFT code, r²SCAN+U single point with Bader charges (32 atoms, 288 k-points, spin-polarised): 1.9 min on 16 vCPUs (Intel Xeon)."]}}